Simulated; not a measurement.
{"step": "cyclo[CH(SiCl)CHCHCHCH]* → cyclo[CH(Si)CHCHCHCH]* + Cl*", "face": "tetragonal MoSi₂(112)", "about": "Part of a network of reactions for the thermal atomic layer deposition of MoSi2 on itself. The slab was cut from the crystal at rev-vdW-DF2's lattice (a = 3.215, c = 7.867 Å), and is 8.3 Å thick, with its lowest 57% of atoms held and Si outermost. In rev-vdW-DF2 it had the lowest surface energy of 19 endings of 9 low-index faces that aren't polar, each in its smallest cell, at chemical potentials midway between those of the film's equilibria with its two neighbouring solids. In rev-vdW-DF2's tests of this slab with Cl, CO and an adatom, a finer k-mesh than the energies' moved an energy of adsorption by up to 0.02 eV (1.8%), a wider cell (where the site was the same) by 0.03 eV (2.3%), and more held layers by 0.09 eV (7.4%), where the percentages are of those energies' mean size. Its outer atoms shift off their symmetric places, in patterns that lie within 0.02 eV a cell of one another. The film is taken to be this form of the crystal, though it may grow in another, or be amorphous.", "method": "Plane-wave PAW DFT in our DFT code. rev-vdW-DF2 made the structures and vibrations, from starts that learned potentials proposed, and r²SCAN+rVV10, optB88-vdW and RPBE are single points on those structures. optB88-vdW is close kin to rev-vdW-DF2, so their agreement shows little, and RPBE has no dispersion, so it binds large fragments too weakly. A star marks what is adsorbed. Each fragment is alone in its cell on a clean face, where a film that grows is crowded and rough. Energies are electronic, with no zero-point energy unless they say so. The slab is Mo24Si60, with its lowest 48 atoms held, in a cell of 1.24 nm² by 25 Å, with a dipole correction. Its k-mesh is 2×2 shifted for structures and 3×3 for energies, which are extrapolated from a Gaussian smearing of 0.2 eV. Each energy had a search for lower electronic states. rev-vdW-DF2's also tested for a magnet, and the other methods have spin only where it found one. Wavenumbers are with the slab held still, so by the reduced mass the stretch of a bond to one of its atoms is too low, by up to about half where that atom is much the lighter. Reactants and products are each at their lowest found, and apart, from runs that aren't among those timed here. Atoms count as bonded within 1.22 times the sum of their covalent radii plus 0.1 Å, and hollows of different stacking aren't told apart.", "search": "The learned potential PET-MAD began 18 scans and 40 guesses with the bonds half made, and refined the lowest, which it also tried at 24 other places. Another learned potential climbed from 32 copies of the lowest tops. DFT tried 3 of the lowest paths, and a lower one may exist. Moves between sites and conformers are taken to be faster than the step. One calculator jumped between all these structures, which is the likely cause of any warning on its trajectory's energy.", "known_errors": ["Against 15 barriers of small molecules on Ru, Rh, Ir and NiAl, derived from measurements (three are those of functionals that match molecular beams, one of them RPBE), the mean absolute error was 0.41 eV (46% of the mean size) in rev-vdW-DF2, 0.50 (55%) in r²SCAN+rVV10, 0.35 (39%) in optB88-vdW and 0.16 (18%) in RPBE. On average rev-vdW-DF2 put the 7 from the gas 0.56 eV (77%) too low, the 5 splittings on the surface 0.29 eV (31%) too low and the 3 recombinations 0.28 eV (22%) too high. In rev-vdW-DF2, 29 differences between them of over 0.2 eV (0.87 on average) were 58% off, and 86% had the right sign. So rev-vdW-DF2 missed our pass mark (0.2 eV and 25%, with differences under 50% off and 85% right in sign). RPBE met it. Trends between faces are barely tested. No measured case had a halogen, a precursor or a large ligand, or was on Mo or a silicide.", "A random 162 steps were searched again on PET-MAD alone, about three times as hard and from another seed. In rev-vdW-DF2 its top was over 0.1 eV lower (about 14% of a typical barrier) in 24, and that much higher in 11. Only 10 of the lower ones were converged saddles that lead to the products, and those were at most 0.5 eV lower.", "As a test of the program alone, VASP made r²SCAN+rVV10 single points on the same structures for 1099 steps of smaller fragments without spin. Its barriers differed from our DFT code's by a mean 0.004 eV (0.6% of their mean size), and by at most 0.03."], "outcome": "The top is a saddle that was converged on DFT's forces, with a negative curvature along its mode. DFT relaxations from its two sides gave the structures before and after it. Those could stop at 0.05 eV/Å, so either may be a shelf and no true minimum.", "top_above_the_reactants_eV": {"rev-vdW-DF2": 0.54, "r²SCAN+rVV10": 0.48, "optB88-vdW": 0.56, "RPBE": 0.48, "range": "0.08 eV, 16% of their mean size (0.08 eV without RPBE)"}, "reaction_energy_eV": {"rev-vdW-DF2": -0.13, "r²SCAN+rVV10": -0.18, "optB88-vdW": -0.04, "RPBE": -0.43, "range": "0.39 eV, 200% of their mean size (0.14 eV without RPBE)", "signs": "agree"}, "rates": {"about": "By transition-state theory, at kT/h over the highest in free energy of the top and the two sides, with no tunnelling, diffusion or count of equivalent paths. Where two fragments meet, a constant is per site, and is to be multiplied by both coverages. The adsorbate's atoms vibrate harmonically on a rigid slab, with imaginary modes and those under 50 cm⁻¹ raised to that, which understates the entropy of what is loosely bound.", "°C": [200, 300, 400], "forward": {"rev-vdW-DF2_zero_point_change_to_the_top_eV": -0.02, "rev-vdW-DF2_prefactor_over_the_top_at_300_°C_per_s": "2.2e+13", "log10_rate_constant_per_s": {"rev-vdW-DF2": [7.7, 8.8, 9.5], "r²SCAN+rVV10": [8.3, 9.3, 9.9], "optB88-vdW": [7.5, 8.6, 9.3], "RPBE": [8.3, 9.2, 9.9], "range": [0.8, 0.7, 0.6], "range_without_RPBE": [0.8, 0.7, 0.6]}}, "backward": {"rev-vdW-DF2_zero_point_change_to_the_top_eV": -0.01, "rev-vdW-DF2_prefactor_over_the_top_at_300_°C_per_s": "2.9e+12", "log10_rate_constant_per_s": {"rev-vdW-DF2": [5.4, 6.7, 7.5], "r²SCAN+rVV10": [5.6, 6.8, 7.6], "optB88-vdW": [6.1, 7.3, 8.0], "RPBE": [2.8, 4.5, 5.7], "range": [3.3, 2.8, 2.3], "range_without_RPBE": [0.7, 0.6, 0.5]}}}, "in_rev-vdW-DF2": {"apart": {"cyclo[CH(SiCl)CHCHCHCH]*": "Si to 1 Mo and 2 Si; C to 1 Si (×4)", "Cl*": "Cl to 1 Si", "cyclo[CH(Si)CHCHCHCH]*": "Si to 2 Mo and 5 Si; C to 1 Si (×2)"}, "along_the_path": {"before": {"eV_against_the_top_on_the_structures_mesh": -0.4, "parting_Cl1–Si2_Å": 2.14, "bonded": "Si to 1 Mo and 1 Si; C to 1 Si (×2)"}, "top": {"eV_against_the_top_on_the_structures_mesh": 0.0, "parting_Cl1–Si2_Å": 2.84, "bonded": "Cl to 1 Si; Si to 1 Mo and 2 Si; C to 1 Si (×2)"}, "after": {"eV_against_the_top_on_the_structures_mesh": -0.16, "parting_Cl1–Si2_Å": 3.67, "bonded": "Cl to 1 Si; Si to 1 Mo and 2 Si; C to 1 Si (×2)"}}, "at_the_top": {"bonds_to_the_slab_Å": {"Cl1–Si(s)": [2.28], "Si2–Si(s)": [2.28, 2.88], "Si2–Mo(s)": [2.43], "C9–Si(s)": [2.02], "C11–Si(s)": [1.93]}, "own_bonds_Å": {"Si2–C3": 1.93, "C3–C5": 1.5, "C5–C7": 1.35, "C7–C9": 1.49, "C3–C11": 1.56, "C9–C11": 1.55}, "bader_charge_e": -1.48, "bader_charges_e": {"Cl1": -0.68, "Si2": 0.8, "C3": -0.58, "C5": -0.06, "C7": -0.05, "C9": -0.51, "C11": -0.59}, "work_function_eV": {"clean": 4.58, "with_it": 4.23}, "d_band_centre_of_the_bonded_atoms_when_clean_eV": -0.28, "largest_move_of_a_slab_atom_Å": 0.84, "wavenumbers_cm-1": "87i 89 91 134 174 206 223 245 280 322 362 492 622 675 715 744 763 847 890 907 957 983 994 1010 1055 1090 1141 1212 1217 1307 1544 2933 2965 2991 3093 3111", "structure_Å": "Cl1 0.00 0.00 2.14; Si2 -0.96 2.48 1.15; C3 -0.53 3.75 2.54; H4 0.09 3.32 3.33; C5 -1.89 4.23 2.94; H6 -2.55 3.65 3.59; C7 -2.20 5.40 2.36; H8 -3.15 5.92 2.46; C9 -1.10 5.90 1.48; H10 -0.88 6.98 1.56; C11 0.10 4.98 1.82; H12 0.80 5.49 2.51; Si(s) 0.34 -0.99 0.11; Mo(s) -0.96 3.22 -1.17; Si(s) 1.45 2.38 -0.43; Si(s) -2.89 1.82 0.15; Si(s) -1.88 5.52 -0.34; Si(s) 0.95 4.69 0.11"}}, "doubts": ["Some of these results are doubtful; see the notes after them."], "notes_on_the_results": {"doubts": ["cyclo[CH(SiCl)CHCHCHCH]* moves an atom of the slab by 0.77 Å, so it doesn't simply lie on the face as that was cut.", "The top moves an atom of the slab by 0.84 Å, so it doesn't simply lie on the face as that was cut."]}, "run_times": ["a search for a fragment's poses with the learned potential PET-MAD (96 atoms): 323 s on 16 vCPUs (AMD EPYC).", "a search for a step's saddles with the learned potential PET-MAD (96 atoms): 571 s on 16 vCPUs (Intel Xeon).", "rev-vdW-DF2 search for a saddle and its ends in our DFT code, with the learned potential PET-MAD choosing the steps, 2 runs (96 atoms): 546 to 1,342 s each on 16 vCPUs (Intel Xeon).", "rev-vdW-DF2 relaxation of a slab in our DFT code (84 atoms): 23 s on 16 vCPUs (AMD EPYC).", "rev-vdW-DF2 single point on a slab in our DFT code, with a search for lower electronic states, 3 runs (84 to 96 atoms): 16 to 219 s each on 16 vCPUs (AMD EPYC).", "r²SCAN+rVV10 single point on a slab in our DFT code, with a search for lower electronic states, 2 runs (84 to 96 atoms): 92 to 185 s each on 16 vCPUs (AMD EPYC).", "optB88-vdW single point on a slab in our DFT code, with a search for lower electronic states, 2 runs (84 to 96 atoms): 29 to 59 s each on 16 vCPUs (AMD EPYC).", "RPBE single point on a slab in our DFT code, with a search for lower electronic states, 2 runs (84 to 96 atoms): 35 to 41 s each on 16 vCPUs (AMD EPYC).", "searches for saddles and their ends with a learned potential, and not DFT (96 atoms): 21 s on one shared H100.", "rev-vdW-DF2 force constants of an adsorbate by finite differences in our DFT code, 2 runs (96 atoms): 497 to 1,699 s each on 16 vCPUs (AMD EPYC, Intel Xeon)."]}